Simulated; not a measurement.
{"material": "amorphous SiO₂/largely crystalline HfO₂ with an oxide layer of 75% Ti and 25% Ta", "family": "dipole layers between amorphous silica and largely crystalline hafnia", "design": {"dopant": "Ti", "codopant": "Ta", "share": 25}, "added_cations_1e14_per_cm2": {"Ta": 1.81, "Ti": 5.44}, "method": "Learned potentials made this structure. NEP89 quenched the two films, and PET-MAD relaxed them, and then, with every mass set to 25 u, melted the middle of the stack at 5000 K, held it at 3200 K for 4.5 ps, cooled it to 1400 K in 9 ps and then to 100 K, and relaxed it. r²SCAN at 500 eV (PAW, Γ point, dipole correction) then relaxed it for up to 12 steps, towards 0.12 eV/Å. Atoms tagged 0 stayed where the potentials put them, and those tagged 2 moved as one body. The undoped stacks' and crystalline oxides' values were calculated beforehand in the DFT code, with the same PAW files. A threshold shift is the vacuum step of a blank, which is the same stack with a layer of HfO₂, less this stack's.", "check_against_measurements": "This method missed its check: for six elements, differences between mean shifts were 0.32 V off, where 0.25 was allowed and predicting no change gives 0.44. That supports a large change's direction, and not its size. The other quantities are unchecked. Measured with Ti alone, in other stacks: about +0.25 V for 1 nm of its oxide (Maeng et al., Applied Physics Letters 96, 082905, 2010).", "limits": "There is no silicon channel, gate metal or fixed charge, and the layer was put at the interface by hand. The potentials have no explicit long-range electrostatics. PET-MAD's energies favour large dipoles more than r²SCAN's do, so it probably exaggerates differences between layers. The slab's free faces can set its gap. The melt's height is fixed by an assumed volume for each oxide, which the added thickness mostly repeats.", "note": "This is one small glass. Its step scatters from glass to glass by 0.6 to 1.2 V, depending on the layer, so only the mean of many is a prediction. A state's shares are as the DFT code divides it among the atoms, and another division would give other shares.", "zero_of_the_shifts": "The blank only adds HfO₂ to HfO₂, which should shift nothing, yet its vacuum step lies 0.26 ± 0.05 V from that of the stack with no layer, for an unknown cause. So the zero of these shifts is unsure by about that much, and those from the blank were mostly more negative than the measured ones.", "threshold_shift_of_all_cells_V": {"mean": -0.002, "standard_error": 0.066, "cells": 128, "mean_from_the_stack_with_no_layer": 0.263}, "r2SCAN": {"vacuum_step_hafnia_less_silica_eV": -1.401, "slab_gap_eV": 3.307, "highest_filled_state_shares": {"O": 0.96, "Si": 0.0, "Hf": 0.04, "Ti": 0.0, "Ta": 0.0}, "lowest_empty_state_shares": {"O": 0.24, "Si": 0.0, "Hf": 0.03, "Ti": 0.68, "Ta": 0.04}, "threshold_shift_V": -0.276, "largest_force_left_eV_per_angstrom": 0.117, "dopants": {"Ta": {"effective_coordination_number": 5.54, "oxygen_bond_angstrom": 1.977, "share_of_its_oxygens_on_Si": 0.08, "share_of_its_oxygens_on_Hf": 0.83}, "Ti": {"effective_coordination_number": 4.19, "oxygen_bond_angstrom": 1.851, "share_of_its_oxygens_on_Si": 0.29, "share_of_its_oxygens_on_Hf": 0.48}}, "Si_O_Si_bridges": 44, "oxygens_on_one_Si": 8, "O_O_bonds": 0}, "structure_from_the_learned_potentials": {"cell_angstrom": [10.5, 10.5, 29.0], "elements": "O O O O Si O O Si Si Si O O Si O O O O Si Si O O O O O Si Si O Si O O O O O Si Si Si O Si Si Si Si O O O O O O Si O O O O O O O O O O Si Si Si O O Si O O Si O O O Si O O O Hf O O Hf O O O Hf O O Hf O Hf Hf O O O O Hf Hf Hf O O O Hf Hf O O O O O O O Hf Hf Hf Hf O O Hf Hf O O O O Hf O O Hf Hf O Hf O Hf O O O Hf O O O O O O Hf O O O O O O O Ti Ti O Ta Ta Ti O O O O O O O O O O O Ti Ti O O O Ti", "tags": "0100101111100111011011101001101010000000011100100110101000010000011011102121121212222122211211122112222222111111122211111211211212121212222212111111111111111111111111111", "positions_angstrom": [[6.782, 2.084, 7.412], [9.529, 8.692, 10.572], [2.41, 1.189, 8.209], [6.141, 0.869, 5.172], [1.951, 7.976, 10.518], [6.708, 7.78, 6.44], [7.084, 8.992, 12.99], [10.389, 1.475, 11.277], [10.484, 5.581, 9.683], [6.296, 8.477, 11.676], [3.889, 5.238, 12.684], [4.824, 8.987, 5.293], [7.979, 6.825, 6.858], [5.426, 1.559, 12.322], [4.897, 5.538, 10.152], [0.986, 6.779, 10.062], [10.348, 5.186, 8.094], [2.692, 1.956, 9.648], [8.548, 7.616, 9.811], [9.706, 1.882, 7.814], [1.277, 1.858, 10.508], [7.102, 8.063, 10.337], [9.022, 6.107, 10.206], [5.014, 4.557, 7.609], [5.107, 0.706, 10.992], [10.426, 5.354, 6.478], [1.465, 5.712, 6.026], [0.408, 4.08, 12.221], [2.093, 9.082, 9.328], [2.702, 5.34, 8.304], [0.515, 4.378, 10.619], [10.083, 3.88, 5.922], [9.881, 2.749, 12.211], [9.359, 0.531, 8.648], [7.016, 2.098, 5.799], [4.957, 0.007, 5.9], [5.346, 5.989, 5.35], [6.513, 0.741, 8.269], [1.21, 9.049, 7.932], [5.143, 7.518, 5.96], [9.977, 2.309, 6.268], [5.62, 7.081, 12.121], [10.34, 0.17, 12.248], [5.577, 7.383, 14.696], [9.336, 6.486, 5.983], [7.905, 10.429, 8.287], [3.606, 0.954, 10.512], [2.366, 6.455, 7.177], [0.948, 1.643, 5.933], [5.234, 9.612, 11.265], [6.1, 1.118, 9.772], [7.331, 5.355, 7.048], [1.357, 8.682, 11.828], [8.602, 1.874, 5.459], [3.503, 3.378, 9.489], [1.222, 7.476, 7.722], [6.362, 3.542, 5.399], [3.753, 7.246, 6.823], [2.174, 0.802, 6.613], [4.394, 6.259, 11.534], [5.979, 4.816, 6.328], [10.334, 9.829, 8.207], [5.356, 10.391, 7.498], [4.13, 4.898, 8.925], [1.809, 9.721, 6.585], [3.319, 7.305, 10.996], [4.298, 4.405, 14.02], [3.577, 0.885, 5.792], [9.311, 1.072, 10.152], [3.85, 2.868, 14.102], [10.297, 9.07, 11.98], [8.545, 7.534, 8.178], [7.581, 5.6, 22.002], [9.319, 6.567, 20.234], [2.329, 6.72, 22.298], [2.373, 9.254, 19.535], [7.512, 1.955, 13.821], [9.331, 1.468, 22.3], [9.14, 9.444, 20.415], [7.579, 8.127, 21.81], [8.513, 1.886, 16.141], [4.079, 4.136, 23.398], [4.071, 2.879, 21.815], [5.829, 8.092, 23.761], [2.329, 1.471, 22.3], [9.972, 4.25, 20.067], [5.831, 6.718, 22.293], [4.078, 9.385, 23.396], [2.332, 5.286, 23.828], [9.574, 4.266, 15.297], [1.823, 3.843, 16.094], [0.576, 8.126, 21.812], [2.346, 7.828, 18.094], [9.331, 8.428, 17.16], [3.257, 4.776, 17.342], [5.832, 5.284, 23.822], [0.577, 2.877, 21.817], [5.403, 8.9, 19.544], [9.017, 1.546, 17.969], [5.83, 1.469, 22.298], [9.33, 2.841, 23.77], [2.327, 8.093, 23.768], [5.829, 0.033, 23.825], [2.33, 0.035, 23.826], [4.079, 0.354, 22.006], [7.579, 2.876, 21.814], [6.431, 6.122, 19.664], [8.056, 4.96, 19.486], [7.266, 9.754, 19.915], [0.888, 2.82, 19.717], [4.004, 10.357, 19.918], [7.764, 8.288, 18.393], [4.1, 5.194, 15.446], [0.579, 9.382, 23.397], [7.58, 9.381, 23.395], [9.33, 0.031, 23.826], [5.559, 1.761, 16.193], [5.586, 8.996, 16.665], [4.591, 3.631, 18.16], [4.103, 0.01, 16.254], [2.041, 6.712, 20.123], [7.58, 0.352, 22.008], [5.81, 2.101, 18.123], [5.916, 7.355, 18.127], [9.329, 8.09, 23.764], [0.368, 9.91, 19.832], [1.98, 4.318, 19.13], [7.581, 4.135, 23.395], [5.779, 0.991, 20.213], [9.328, 5.284, 23.824], [2.199, 1.256, 20.178], [0.58, 4.133, 23.401], [2.772, 9.058, 16.698], [5.828, 2.844, 23.766], [7.365, 0.486, 18.356], [0.58, 0.35, 22.007], [0.582, 5.599, 22.008], [2.328, 2.843, 23.772], [9.332, 6.718, 22.295], [4.071, 8.129, 21.812], [9.865, 1.371, 19.941], [4.079, 5.602, 22.007], [0.304, 7.957, 18.632], [0.008, 2.98, 17.791], [6.68, 5.982, 16.852], [10.111, 10.255, 17.858], [9.114, 2.515, 14.61], [9.599, 6.63, 14.102], [5.318, 10.472, 14.496], [6.505, 9.012, 14.852], [0.479, 5.919, 19.457], [6.342, 5.799, 15.101], [3.982, 6.621, 17.942], [1.648, 3.536, 13.082], [5.939, 4.171, 14.1], [7.584, 3.158, 18.628], [8.175, 9.159, 15.676], [4.179, 0.727, 18.16], [9.406, 5.477, 17.967], [1.402, 5.997, 17.513], [10.087, 7.079, 15.824], [2.677, 1.045, 15.392], [9.722, 8.202, 13.206], [0.062, 4.585, 16.735], [5.769, 1.931, 14.07], [0.243, 1.8, 14.634], [10.325, 5.402, 12.947], [7.869, 6.23, 14.251], [1.934, 2.526, 14.698]]}, "structure_after_r2SCAN": {"cell_angstrom": [10.5, 10.5, 29.0], "elements": "O O O O Si O O Si Si Si O O Si O O O O Si Si O O O O O Si Si O Si O O O O O Si Si Si O Si Si Si Si O O O O O O Si O O O O O O O O O O Si Si Si O O Si O O Si O O O Si O O O Hf O O Hf O O O Hf O O Hf O Hf Hf O O O O Hf Hf Hf O O O Hf Hf O O O O O O O Hf Hf Hf Hf O O Hf Hf O O O O Hf O O Hf Hf O Hf O Hf O O O Hf O O O O O O Hf O O O O O O O Ti Ti O Ta Ta Ti O O O O O O O O O O O Ti Ti O O O Ti", "tags": "0100101111100111011011101001101010000000011100100110101000010000011011102121121212222122211211122112222222111111122211111211211212121212222212111111111111111111111111111", "positions_angstrom": [[6.782, 2.084, 7.412], [9.52, 8.744, 10.519], [2.41, 1.189, 8.209], [6.141, 0.869, 5.172], [1.976, 7.99, 10.504], [6.708, 7.78, 6.44], [7.189, 8.944, 12.9], [10.395, 1.528, 11.236], [10.497, 5.601, 9.674], [6.316, 8.489, 11.622], [4.038, 5.237, 12.714], [4.824, 8.987, 5.293], [7.979, 6.825, 6.858], [5.498, 1.533, 12.293], [4.902, 5.565, 10.137], [0.982, 6.813, 10.059], [10.348, 5.186, 8.094], [2.706, 1.962, 9.636], [8.559, 7.625, 9.797], [9.706, 1.882, 7.814], [1.275, 1.874, 10.459], [7.094, 8.045, 10.284], [9.045, 6.13, 10.228], [5.014, 4.557, 7.609], [5.115, 0.71, 10.977], [10.426, 5.354, 6.478], [1.465, 5.712, 6.026], [0.586, 4.075, 12.178], [2.143, 9.073, 9.297], [2.702, 5.34, 8.304], [0.562, 4.395, 10.579], [10.083, 3.88, 5.922], [9.963, 2.809, 12.208], [9.359, 0.531, 8.648], [7.016, 2.098, 5.799], [4.957, 0.007, 5.9], [5.346, 5.989, 5.35], [6.513, 0.741, 8.269], [1.21, 9.049, 7.932], [5.143, 7.518, 5.96], [9.977, 2.309, 6.268], [5.622, 7.129, 12.126], [10.321, 0.227, 12.203], [5.967, 7.168, 14.777], [9.336, 6.486, 5.983], [7.905, 10.429, 8.287], [3.605, 0.976, 10.534], [2.366, 6.455, 7.177], [0.948, 1.643, 5.933], [5.245, 9.615, 11.234], [6.092, 1.134, 9.758], [7.331, 5.355, 7.048], [1.374, 8.769, 11.766], [8.602, 1.874, 5.459], [3.513, 3.384, 9.487], [1.222, 7.476, 7.722], [6.362, 3.542, 5.399], [3.753, 7.246, 6.823], [2.174, 0.802, 6.613], [4.428, 6.267, 11.537], [5.979, 4.816, 6.328], [10.334, 9.829, 8.207], [5.356, 10.391, 7.498], [4.13, 4.898, 8.925], [1.809, 9.721, 6.585], [3.293, 7.274, 11.052], [4.565, 4.434, 14.021], [3.577, 0.885, 5.792], [9.292, 1.125, 10.137], [4.108, 2.901, 14.064], [10.312, 9.14, 11.899], [8.545, 7.534, 8.178], [7.636, 5.506, 21.813], [9.363, 6.449, 20.001], [2.384, 6.625, 22.109], [2.486, 9.143, 19.345], [7.655, 1.903, 13.722], [9.386, 1.374, 22.11], [9.255, 9.355, 20.265], [7.634, 8.032, 21.62], [8.818, 1.488, 15.923], [4.134, 4.042, 23.209], [4.126, 2.785, 21.626], [5.885, 7.998, 23.572], [2.384, 1.376, 22.111], [9.992, 4.152, 19.77], [5.886, 6.624, 22.104], [4.134, 9.291, 23.207], [2.387, 5.191, 23.639], [9.734, 4.013, 15.214], [2.066, 3.697, 15.942], [0.632, 8.032, 21.623], [2.449, 7.717, 17.902], [9.516, 8.432, 17.042], [3.425, 4.699, 17.252], [5.888, 5.19, 23.633], [0.633, 2.782, 21.628], [5.504, 8.825, 19.378], [9.079, 1.474, 17.828], [5.886, 1.374, 22.109], [9.386, 2.746, 23.581], [2.382, 7.998, 23.579], [5.885, -0.062, 23.636], [2.386, -0.06, 23.637], [4.134, 0.259, 21.817], [7.634, 2.782, 21.625], [6.5, 6.127, 19.568], [8.097, 5.024, 18.973], [7.39, 9.638, 19.769], [0.932, 2.732, 19.557], [4.079, 10.279, 19.736], [7.897, 8.212, 18.229], [4.346, 5.146, 15.466], [0.635, 9.287, 23.208], [7.636, 9.286, 23.206], [9.386, -0.063, 23.637], [5.734, 1.72, 16.077], [5.722, 8.937, 16.538], [4.731, 3.564, 18.126], [4.224, -0.107, 16.101], [2.116, 6.6, 19.943], [7.636, 0.257, 21.819], [5.899, 2.01, 18.029], [6.014, 7.307, 18.014], [9.384, 7.995, 23.575], [0.496, 9.824, 19.705], [2.04, 4.211, 18.955], [7.637, 4.04, 23.206], [5.826, 0.94, 20.029], [9.384, 5.189, 23.635], [2.238, 1.125, 19.994], [0.636, 4.039, 23.212], [2.913, 8.949, 16.515], [5.884, 2.75, 23.577], [7.46, 0.4, 18.23], [0.636, 0.256, 21.818], [0.637, 5.504, 21.819], [2.384, 2.749, 23.582], [9.387, 6.623, 22.106], [4.126, 8.034, 21.623], [9.926, 1.286, 19.786], [4.134, 5.508, 21.818], [0.419, 7.851, 18.476], [0.185, 2.782, 17.596], [7.058, 5.759, 17.031], [10.263, 10.194, 17.746], [9.34, 2.312, 14.455], [9.923, 6.728, 14.024], [5.508, 10.391, 14.401], [6.697, 8.931, 14.775], [0.552, 5.812, 19.26], [6.781, 5.632, 15.177], [4.122, 6.558, 17.831], [1.874, 3.424, 12.873], [6.208, 4.211, 14.06], [7.706, 3.089, 18.334], [8.342, 9.14, 15.556], [4.247, 0.652, 17.975], [9.69, 5.433, 17.662], [1.6, 5.887, 17.306], [10.452, 7.273, 15.656], [2.925, 0.908, 15.057], [9.751, 8.261, 13.114], [0.328, 4.333, 16.569], [5.921, 1.844, 14.04], [0.512, 1.677, 14.419], [10.704, 5.428, 12.982], [8.268, 6.118, 14.353], [2.177, 2.426, 14.484]]}, "run_times": ["melt and quench of 2 cells with the learned potential PET-MAD, 64 runs (169 atoms): 2,321 to 8,262 s each on 4 vCPUs (AMD EPYC, Intel Xeon).", "r²SCAN relaxation, 128 runs (169 atoms): 108 to 1,834 s each on 16 vCPUs (AMD EPYC, Intel Xeon).", "HSE06 single point, 4 runs (169 atoms): 456 to 996 s each on 16 vCPUs (AMD EPYC, Intel Xeon)."]}